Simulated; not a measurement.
{"formula": "Mg2Au6ZnAl", "space_group": "P-1", "property": "relaxed structure and formation energy", "method": {"name": "r²SCAN", "program": "our DFT code", "known_error": "On alloys and other crystals with few anions or none in our tests, it missed measured formation enthalpies by 0.05 eV per atom and volumes by 1.5% on average. Its competing phases and elements may have used any of our builds. Put on one zero, their energies agreed within 0.13 meV per atom in nine of ten, but about one magnetic run in fifty ended in another state."}, "notes": ["A learned potential took the relaxation's first steps, and DFT finished it. No distortion of lower symmetry was looked for, except any that an order of spins or orbitals brings, so the crystal may be unstable against one.", "The values with spin–orbit coupling rest on a further run, with no atom moved. All the others leave it out. In our tests on six compounds, our DFT code and VASP differed by 0.01 eV per atom on average in the coupling's effect on the formation energy.", "The hull is built from a list of measured and predicted phases of these elements, in the same method. Most of those were relaxed by a learned potential and then loosely by DFT, which in a few left the potential's cell as it was.", "In our tests the cohesive energies of 22 transition metals missed by 0.4 eV per atom on average, and a compound carries its elements' errors in proportion.", "The states at the Fermi level are averaged over about 0.1 eV.", "A label such as Au1 counts that element's sites, in the structure's order.", "The formation energy is relative to hcp Mg, fcc Au, hcp Zn and fcc Al.", "Our list of phases has no other structure of this formula, so none was compared."], "structure": {"cell": {"a": 4.823, "b": 5.132, "c": 7.346, "alpha": 72.26, "beta": 78.14, "gamma": 84.34}, "sites": [["Mg", "2i", 0.0535, 0.3882, 0.2134], ["Au", "2i", 0.0532, 0.7902, 0.3874], ["Au", "2i", 0.4398, 0.8867, 0.7037], ["Au", "2i", 0.4385, 0.3064, 0.8964], ["Zn", "1a", 0, 0, 0], ["Al", "1h", 0.5, 0.5, 0.5]], "relaxed_in": "r²SCAN", "before_relaxation": {"source": "a calculated one from the Alexandria database", "space_group": "P-1", "cell": {"a": 4.833, "b": 5.232, "c": 7.351, "alpha": 73.23, "beta": 79.65, "gamma": 85.22}, "sites": [["Mg", "2i", 0.0587, 0.3897, 0.213], ["Au", "2i", 0.058, 0.7921, 0.3876], ["Au", "2i", 0.4332, 0.8844, 0.7041], ["Au", "2i", 0.4378, 0.3087, 0.8954], ["Zn", "1a", 0, 0, 0], ["Al", "1h", 0.5, 0.5, 0.5]]}}, "values": {"formation_energy_eV_per_atom": -0.36, "energy_above_hull_meV_per_atom": 64, "cohesive_energy_eV_per_atom": 3.26, "band_gap_eV": 0.0, "states_at_fermi_level_per_eV_per_atom": 0.26, "unenhanced_sommerfeld_coefficient_mJ_per_K2_per_mol_of_atoms": 0.62, "density_g_per_cm3": 12.97, "volume_Å3_per_atom": 16.94, "magnetic_order": "none", "formation_energy_with_spin_orbit_eV_per_atom": -0.371, "band_gap_with_spin_orbit_eV": 0.0, "states_at_fermi_level_with_spin_orbit_per_eV_per_atom": 0.27, "dimensions_of_bonding": 3, "is_polar": false, "nearest_neighbours_Å": {"Au–Zn": 2.61, "Au–Al": 2.63, "Mg–Au": 2.74}, "neighbours": {"Mg": "8 Au at 2.74 to 2.94 Å, 2 Zn at 2.94 and 3.06 Å, 1 Mg at 3.13 Å and 1 Al at 3.16 Å", "Au1": "2 Al at 2.63 and 3.02 Å, 3 Mg (1 at 2.74, 1 at 2.75 and 1 at 2.94 Å), 1 Zn at 2.78 Å and 5 Au at 2.84 to 3.04 Å", "Au2": "2 Mg at 2.75 and 2.78 Å, 2 Al at 2.79 and 3.06 Å, 6 Au at 2.82 to 2.96 Å and 1 Zn at 2.86 Å", "Au3": "2 Zn at 2.61 and 3.11 Å, 1 Al at 2.74 Å, 3 Mg (1 at 2.78, 1 at 2.83 and 1 at 2.88 Å) and 6 Au at 2.88 to 3.11 Å [cuboctahedron]", "Zn": "8 Au at 2.61 to 3.11 Å and 4 Mg (2 at 2.94 and 2 at 3.06 Å) [cuboctahedron]", "Al": "10 Au at 2.63 to 3.06 Å and 2 Mg at 3.16 Å"}, "lowest_mixture_of_other_formulas": [{"formula": "Mg2Au6Al", "space_group": "P4_2/mnm", "share_of_atoms": 0.675, "formation_energy_eV_per_atom": -0.443, "structure_is_from": "Alexandria"}, {"formula": "MgAu2Zn", "space_group": "P6_3/mmc", "share_of_atoms": 0.2, "formation_energy_eV_per_atom": -0.431, "structure_is_from": "OQMD"}, {"formula": "Au2Zn2Al", "space_group": "P2_1/m", "share_of_atoms": 0.125, "formation_energy_eV_per_atom": -0.313, "structure_is_from": "our own calculations"}], "energy_above_that_mixture_meV_per_atom": 64}, "notes_on_the_results": {"notes": ["No lower state came from starting with parallel spins."]}, "run_times": {"relaxation_and_ground_state": ["The learned potential PET-MAD, first guess at the structure, which DFT may not use (10 atoms): 10 s on 4 vCPUs (Intel Xeon).", "Our DFT code, r²SCAN single point (10 atoms, 72 k-points, spin-polarised): 24 s on 4 vCPUs (AMD EPYC).", "Our DFT code, r²SCAN single point, 4 runs (10 atoms): from 7 s (240 k-points, spin-polarised, light settings) to 31 s (540 k-points) on 16 vCPUs (AMD EPYC), summing to 56 s.", "Our DFT code, r²SCAN relaxation, 2 runs (10 atoms): 30 s (252 k-points, 7 steps) and 31 s (540 k-points, 8 steps) on 16 vCPUs (AMD EPYC).", "Our DFT code, r²SCAN single point with band energies (10 atoms, 280 k-points, bands at 706 k-points): 23 s on 16 vCPUs (AMD EPYC).", "Our DFT code, r²SCAN single point with density of states (10 atoms, 128 k-points, 1,024-point k-mesh for the density of states): 17 s on 16 vCPUs (AMD EPYC).", "Our DFT code, r²SCAN+SOC single point with density of states (10 atoms, 128 k-points, 1,024-point k-mesh for the density of states): 66 s on 16 vCPUs (AMD EPYC).", "Together these used 62 vCPU-minutes."]}}